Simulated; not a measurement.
{"formula": "Ag2S3", "space_group": "Fdd2", "property": "Raman spectrum", "method": {"name": "harmonic modes at Γ, from force constants by displacements in r²SCAN+rVV10, and Born charges and Raman tensors by perturbation theory in r²SCAN, with Placzek's formula for a powder's areas at 532 nm and 300 K, off resonance", "program": "The DFT code, with our own scripts for the modes, their symmetries and their areas", "known_error": "In our tests on 40 insulators, half of 110 measured Raman lines were met within 1.4%, and nine in ten within 7%; the line of largest area was the one that is measured strongest in 8 of 10 crystals (whose spectra we took from memory), and no efficiency was set against a measured one."}, "notes": ["Strongest means of largest area. Widths aren't calculated, and a narrow line may stand taller.", "A mode whose frequency is imaginary or zero has no Raman strength.", "Only a few kinds of bond are examined in naming a mode's motion, so it may also stretch others.", "Polar modes are given at their transverse frequencies, with only the Raman area that is scattered within about 15 cm⁻¹ of those. Their longitudinal and oblique waves scatter at other frequencies, and are left out of the lines, the total and the shares.", "A negative frequency is an imaginary one.", "Stability away from Γ wasn't calculated.", "The remaining notes are on the crystal's structure and ground state.", "r²SCAN+rVV10 puts Cu's and Ag's filled d levels too high, so such a compound's gap is typically 0.6 to 1.1 eV too narrow, and can close."], "caution": "Some of these results are doubtful; see the notes after them.", "structure": {"cell": {"a": 12.162, "b": 16.744, "c": 4.385}, "sites": [["Ag", "16b", 0.049, 0.2071, 0], ["S", "8a", 0, 0, 0.3305], ["S", "16b", 0.1077, 0.0624, 0.0461]], "relaxed_in": "r²SCAN+rVV10", "starting_structure": "a calculated one from the Alexandria database"}, "values": {"lines_allowed_by_symmetry": 27, "strongest_line_cm-1": 244, "strongest_line_percent_of_area": 21, "strongest_line_efficiency_1e-9_per_cm_per_sr": 2100, "total_efficiency_1e-9_per_cm_per_sr": 9800, "lines": [{"frequency_cm-1": -15, "symmetry": "A2", "area_percent_of_strongest": null, "kinetic_energy_and_motion": "Ag 50%, S 50%"}, {"frequency_cm-1": 37, "symmetry": "A2", "area_percent_of_strongest": null, "kinetic_energy_and_motion": "Ag 97%"}, {"frequency_cm-1": 45, "symmetry": "A1", "area_percent_of_strongest": null, "kinetic_energy_and_motion": "Ag 78%, S 22%"}, {"frequency_cm-1": 49, "symmetry": "B2", "area_percent_of_strongest": null, "kinetic_energy_and_motion": "Ag 81%, S 19%"}, {"frequency_cm-1": 55, "symmetry": "B1", "area_percent_of_strongest": 12, "kinetic_energy_and_motion": "Ag 61%, S 39%"}, {"frequency_cm-1": 79, "symmetry": "B1", "area_percent_of_strongest": 30, "kinetic_energy_and_motion": "Ag 87%"}, {"frequency_cm-1": 80, "symmetry": "A1", "area_percent_of_strongest": 6, "kinetic_energy_and_motion": "Ag 90%"}, {"frequency_cm-1": 81, "symmetry": "B2", "area_percent_of_strongest": 13, "kinetic_energy_and_motion": "Ag 64%, S 36%"}, {"frequency_cm-1": 104, "symmetry": "B2", "area_percent_of_strongest": 7, "kinetic_energy_and_motion": "S 61%, Ag 39%"}, {"frequency_cm-1": 109, "symmetry": "A2", "area_percent_of_strongest": "<1", "kinetic_energy_and_motion": "Ag 88%"}, {"frequency_cm-1": 130, "symmetry": "B1", "area_percent_of_strongest": 13, "kinetic_energy_and_motion": "S 78%, Ag 22%"}, {"frequency_cm-1": 133, "symmetry": "A1", "area_percent_of_strongest": 13, "kinetic_energy_and_motion": "S 52%, Ag 48%"}, {"frequency_cm-1": 145, "symmetry": "A2", "area_percent_of_strongest": "<1", "kinetic_energy_and_motion": "Ag 56%, S 44%"}, {"frequency_cm-1": 153, "symmetry": "B2", "area_percent_of_strongest": 5, "kinetic_energy_and_motion": "S 72%, Ag 28%"}, {"frequency_cm-1": 155, "symmetry": "B1", "area_percent_of_strongest": 11, "kinetic_energy_and_motion": "S 63%, Ag 37%; stretches Ag–S"}, {"frequency_cm-1": 160, "symmetry": "B2", "area_percent_of_strongest": 2, "kinetic_energy_and_motion": "S 96%; turns S₃ groups"}, {"frequency_cm-1": 161, "symmetry": "B1", "area_percent_of_strongest": 1, "kinetic_energy_and_motion": "S 84%, Ag 16%; turns S₃ groups"}, {"frequency_cm-1": 244, "symmetry": "A1", "area_percent_of_strongest": 100, "kinetic_energy_and_motion": "S 94%; bends S₃ groups"}, {"frequency_cm-1": 254, "symmetry": "A2", "area_percent_of_strongest": 70, "kinetic_energy_and_motion": "S 93%; bends S₃ groups"}, {"frequency_cm-1": 284, "symmetry": "A1", "area_percent_of_strongest": 72, "kinetic_energy_and_motion": "S 91%; turns S₃ groups"}, {"frequency_cm-1": 290, "symmetry": "B1", "area_percent_of_strongest": 6, "kinetic_energy_and_motion": "S 93%; stretches Ag–S"}, {"frequency_cm-1": 290, "symmetry": "A2", "area_percent_of_strongest": 9, "kinetic_energy_and_motion": "S 100%; turns S₃ groups"}, {"frequency_cm-1": 301, "symmetry": "B2", "area_percent_of_strongest": 2, "kinetic_energy_and_motion": "S 86%; stretches Ag–S"}, {"frequency_cm-1": 416, "symmetry": "B2", "area_percent_of_strongest": "<1", "kinetic_energy_and_motion": "S 100%; stretches S–S antisymmetrically"}, {"frequency_cm-1": 422, "symmetry": "B1", "area_percent_of_strongest": "<1", "kinetic_energy_and_motion": "S 100%; stretches S–S antisymmetrically"}, {"frequency_cm-1": 442, "symmetry": "A2", "area_percent_of_strongest": 2, "kinetic_energy_and_motion": "S 100%; stretches S–S symmetrically"}, {"frequency_cm-1": 446, "symmetry": "A1", "area_percent_of_strongest": 96, "kinetic_energy_and_motion": "S 100%; stretches S–S symmetrically"}], "optical_modes_by_where_symmetry_allows_them": {"Raman": "7A2", "Raman and infrared": "6A1 + 7B1 + 7B2"}, "mean_electronic_permittivity": 7.1}, "ground_state": {"method": "r²SCAN+rVV10", "program": "dft", "energy_above_hull_meV_per_atom": 113, "magnetic_order": "none"}, "notes_on_the_results": {"notes": ["Its lines under 50 cm⁻¹ aren't counted among the strongest, in the shares or in the efficiencies. They lie close to the laser's own line, and their areas go nearly as the inverse square of an unsure frequency. As calculated, and in percent of the strongest line above 50 cm⁻¹, those areas are 3 at 37, 170 at 45 and 3 at 49 cm⁻¹.", "The line at 446 cm⁻¹ is 96% as strong as the strongest, so a small error could make them change places.", "In the vibration at 244 cm⁻¹, with the largest move of an atom taken as 0.1 Å, the first-order changes of length include −0.03 to +0.10 Å for Ag–S (2.47 to 2.53 Å long, and changing most at 2.51).", "For the three strongest lines above 50 cm⁻¹, the sites with at least 15% of the kinetic energy are: S2 (80%) in the A1 line at 244 cm⁻¹; S2 (55%) and S1 (45%) in the A1 line at 446 cm⁻¹; S2 (91%) in the A1 line at 284 cm⁻¹. An element's sites are numbered in the structure's order.", "With a least direct gap of only 1.01 eV in r²SCAN+rVV10, the Raman strengths are rough, and in our test a gap of 1.2 eV gave ZnO the wrong strongest line. They grow fast as a gap narrows, so any error in the gap shows in them, and a laser of 2.33 eV that is near the real gap, or above it, gives other strengths, by resonance.", "The lowest frequency is too near zero to tell whether the crystal would distort, since for such a vibration a real one under 20 cm⁻¹ can't be told from an imaginary one."]}, "run_times": {"this_property": ["r²SCAN+rVV10 finite-difference Γ-point phonons with their ground state (10 atoms, 160 k-points): 6.0 min on 4 vCPUs (Intel Xeon Platinum 8375C).", "r²SCAN DFPT permittivity and Born charges with their ground state (10 atoms, 160 k-points, further k-points of its own for the field's response): 3.0 min on 4 vCPUs (Intel Xeon 6975P-C).", "r²SCAN DFPT Raman tensors and χ⁽²⁾ with their ground state (10 atoms, 81 k-points, 375-point k-mesh for the density and further k-points of its own for the field's response): 4.3 min on 16 vCPUs (AMD EPYC).", "Together these used 1.8 vCPU-hours."]}}